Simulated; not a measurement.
{"film": "amorphous In–Zn oxide (In:Zn = 1:1)", "defect": "an oxygen vacancy", "method": "Plane-wave PAW DFT in VASP 6.6.1, with the potentials In_d, Ga_d_GW, Zn, O and H, at 450 eV, in a periodic amorphous cell of about 72 metal atoms, made self-consistent at the one k-point (¼, ¼, ¼). Each run begins with a rough one in PBEsol, which in a charged cell gives a BRMIX warning, as it starts from neutral atoms. Every run is a single point at a structure that r²SCAN relaxed in our DFT code, in a cell that a learned potential had quenched. A defect's structure is a minimum from a search about one site. It needn't be the lowest there, nor its charge the stable one. The cell has one defect for about 100 O, and a uniform background cancels any charge. Its O are matched to the perfect film's by the least movement, which also names any vacant site, and a distance from the defect is from the nearest of that site and its H. r²SCAN and LAK are meta-GGAs, and HSE06 is a screened hybrid. A shift is a core electron's binding energy, as XPS sees it, less its element's mean in the perfect cell. An initial-state shift has no hole, and is that of the depth of r²SCAN's 1s level, for the metals too. A shift with the hole comes from the cost in total energy of taking an electron from one atom's O 1s, In 3d, Ga 2p or Zn 2p shell and out of the cell, while the valence electrons relax, without spin, and the atoms and the other core electrons are held. That cost less the 1s level's depth is set against its mean over eight O, or two atoms of that metal, drawn at random from the perfect cell, and the difference is added to the initial-state shift. A defect's cell is aligned with the perfect one on the levels of the half of the atoms that lie furthest from the defect. The atoms described are any hydroxyl's O, the nearest metal to any H on metal and, where electrons are trapped, the nearby metal or pair of metals whose spheres gain most s electrons in r²SCAN. Beside an H, those must also match the metals that hold the electrons in our DFT code. If that leaves no O or no metal, the most changed one is added, which is that within 4 Å whose 1s level the defect moves most, up or down. In, Ga and Zn count as bonded to O within 2.65, 2.35 and 2.5 Å, and to H within 2.45, 2.2 and 2.25, and H to O within 1.3.", "film's_making": "The film is modelled by 7 cubic, periodic and stoichiometric cells of 162 atoms, with no surface and no hydrogen of their own. A learned potential cooled each from a melt, at 10 K/ps from 1,900 to 700 K, at no pressure. 5 more of this film's cells were dropped for beginning to crystallise. r²SCAN relaxed the cells to zero pressure, though a cube keeps a shear stress of about 1 GPa, and aged them: it put a vacancy (neutral, and +2) or a proton at each O, or a hydride beside each metal atom, relaxed, undid that and relaxed again, and kept any form that was over 0.04 eV lower with no O–O or metal–metal bond. A wider search can still find lower ones. A sputtered or ALD film isn't made so, and its structure may differ.", "known_errors": "An initial-state shift can have the wrong sign beside a defect: in our first 450 or so defects, r²SCAN's hole added 0.4 to 1.0 eV at a hydroxyl, and took 0.3 to 1.0 eV from a metal with trapped electrons, 0.2 ± 0.1 from a hydride's metal and 0.1 ± 0.2 from an O beside a vacancy. Beside a charged defect that was alone, with no free carriers, the shifts would be roughly 0.2 eV higher for each positive charge and lower for each negative one, which can be 100% of them, and that isn't added. The few drawn atoms leave the zero of the shifts with a hole unsure by about 0.04 eV, or 8% of a shift of 0.5 eV. In five defects' cells, a cutoff of 600 eV or four k-points moved r²SCAN's shifts by at most 0.01 eV, or 2% of their mean size. Between gases, such shifts were within about 5% of those of PySCF with all electrons, though each metal had only two or three gases. No larger cell was tried, and no second code has repeated a film.", "lab_check": "Against hydroxyls' measured O 1s shifts in eight crystalline hydroxides and oxyhydroxides, r²SCAN's were 14% (0.16 eV) off on average, mostly too small, which passes our bar of 25%. LAK's and HSE06's were 12% off. In amorphous InGaZnO₄, ZnGa₂O₄ and ZnAl₂O₄, seven separations of O 1s from a metal's line, less the same in that metal's own oxide, were 92% (0.23 eV) off in r²SCAN, which misses that bar, though the sources themselves scatter by 0.1 to 0.3 eV. The shifts of metal–metal bonds in GaSe and InSe had the right sign and were 33% too small, but are too few for a test. No shift at a vacancy or a hydride was checked.", "series": "XPS shifts: oxygen vacancies in amorphous In–Zn oxide (In:Zn = 1:1)", "cell": {"name": "cell 7, site 108, from a later search", "atoms_with_no_defect": "In36 Zn36 O90", "side_Å": 12.81, "film's_density_g/cm³": 6.32}, "charge": "+2", "metals_about_the_vacant_site_in_the_perfect_film": "In4", "atoms_within_4_Å_of_the_defect_or_described_below,_by_their_numbers_in_this_cell,_xyz_in_Å": "the vacant site: 0.00 0.00 0.00; O 77: -2.42 -0.17 0.14; In 17: -1.85 0.46 -1.76; O 139: 0.51 -2.01 1.59; In 8: -1.61 -1.49 1.59; In 19: 0.32 2.59 0.80; In 35: 2.32 -1.50 0.28; O 147: 1.37 -1.90 -1.65; O 131: -0.12 0.93 -2.73; O 80: 0.35 1.50 2.52; O 74: -1.40 2.67 -0.28; O 119: 1.98 2.48 -0.49; O 151: 3.09 0.33 1.12; O 141: -1.56 -2.02 -2.11; Zn 54: 1.00 -0.60 -3.19; Zn 38: 2.21 1.18 2.87; Zn 69: 2.67 1.69 -2.21; Zn 59: 0.07 -3.23 -2.34", "about_this_form": ["The film doesn't go back once this defect is undone, so its changes include a lasting rearrangement."], "atoms": [{"line": "O 1s of atom 74", "is": "the most changed O within 4 Å", "neighbours_(and_how_many_O_each_metal_has)": "In at 2.04 Å (5 O), In at 2.12 Å (5 O), In at 2.27 Å (6 O)", "from_the_defect_Å": 3.03, "in_the_perfect_film": "In at 2.05 Å (5 O), In at 2.09 Å (5 O), In at 2.21 Å (6 O)", "moved_from_there_Å": 0.38, "initial-state_shift_in_r²SCAN_eV": 0.35, "of_which_the_change_from_the_perfect_film_eV": 0.41, "shift_with_the_hole_eV": {"r²SCAN": 0.23, "LAK": 0.25, "HSE06": 0.27}}, {"line": "In 3d of atom 19", "is": "the most changed metal within 4 Å", "neighbours": "O at 2.04, 2.04, 2.10, 2.20 and 2.59 Å; nearest metal Zn at 3.00 Å", "from_the_defect_Å": 2.74, "in_the_perfect_film": "O at 2.05, 2.06, 2.10, 2.14 and 2.58 Å; nearest metal Zn at 3.09 Å", "moved_from_there_Å": 0.61, "initial-state_shift_in_r²SCAN_eV": 0.48, "of_which_the_change_from_the_perfect_film_eV": 0.49, "shift_with_the_hole_eV": {"r²SCAN": 0.48, "LAK": 0.49, "HSE06": 0.55}}], "other_atoms_within_4_Å": {"columns": "the atom (and its neighbours), its distance from the defect in Å, its initial-state shift in r²SCAN, and the change in that from the perfect film, in eV", "rows": ["O 77 (In3) 2.43 0.27 0.40", "In 17 (5 O, was 6 O) 2.60 0.40 0.31", "O 139 (In3Zn) 2.61 0.56 0.12", "In 8 (4 O, was 5 O) 2.71 0.54 0.06", "In 35 (5 O) 2.78 0.35 -0.09", "O 147 (InZn3) 2.86 -0.20 0.10", "O 131 (InZn2) 2.89 -0.14 0.26", "O 80 (InZn2) 2.96 0.26 0.32", "O 119 (In2Zn2) 3.21 0.56 0.18", "O 151 (In2Zn2) 3.30 0.29 0.00", "O 141 (In2Zn2) 3.31 -0.20 0.02", "Zn 54 (4 O) 3.39 -0.25 0.09", "Zn 38 (4 O) 3.81 0.06 -0.01", "Zn 69 (4 O) 3.85 0.18 -0.02", "Zn 59 (4 O) 3.99 0.15 0.00"]}, "initial-state_shifts_in_r²SCAN_of_the_cell's_89_O": {"mean_change_from_the_perfect_film_of_the_9_within_4_Å_eV": 0.2, "greatest_eV": {"here": 0.78, "at_the_same_sites_in_the_perfect_film": 0.75}, "number_over_+0.8_eV": {"here": 0, "at_the_same_sites_in_the_perfect_film": 0}}, "rough_addition_to_the_shifts_beside_the_defect_if_it_were_alone,_with_no_background_or_free_carriers,_as_a_point_charge_in_the_film's_calculated_static_permittivity_eV": 0.36, "mean_seconds_for_one_hole_on_16_vCPUs,_with_the_last_two_starting_from_r²SCAN's_orbitals": {"the start in PBEsol": 260, "r²SCAN": 712, "LAK": 850, "HSE06": 2183}, "run_times": ["r²SCAN ground state, with core levels and field gradients, in VASP, 2 runs (161 to 162 atoms): 630 to 746 s each on 16 vCPUs (AMD EPYC).", "single points with a core hole in r²SCAN, then LAK, then HSE06, in VASP, 2 runs (161 atoms): 2,580 to 5,436 s each on 16 vCPUs (AMD EPYC, Intel Xeon).", "LAK ground state, with core levels and field gradients, in VASP (161 atoms): 807 s on 16 vCPUs (AMD EPYC).", "HSE06 ground state, with core levels and field gradients, in VASP (161 atoms): 2,374 s on 16 vCPUs (AMD EPYC)."]}